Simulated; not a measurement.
{"formula": "TlPbYCl6", "space_group": "P-31c", "property": "refractive index and optical absorption", "method": {"name": "r²SCAN with spin–orbit coupling, by independent particles, with the shift that would give HSE06's gap without the coupling, and without excitons, local fields or phonons", "program": "dft", "known_error": "In our tests it missed 15 measured gaps of compounds of Tl, Pb or Bi by 0.4 eV on average, mostly too low, and eight refractive indices were 4% too high."}, "notes": ["Each transition is smeared by 0.1 eV, which limits how well an onset is placed.", "In our tests on five halides of Tl or Pb, HSE06's gap with the coupling was 0.4 to 1.0 eV narrower than the measured one.", "The remaining notes are on the crystal's structure and ground state.", "The gap of a halide in r²SCAN+rVV10 is typically 25 to 35% too narrow, by our tests.", "With spin–orbit coupling a gap in r²SCAN+rVV10 is usually too narrow, so it needn't be nearer the real one than the gap without."], "values": {"refractive_index_at_long_wavelengths": 1.88, "electronic_permittivity": 3.54, "refractive_index_at_589_nm": 1.94, "refractive_index_at_589_nm_by_polarisation": {"across c": 1.96, "along c": 1.9}, "birefringence_at_long_wavelengths": 0.055, "birefringence_at_589_nm": 0.062, "abbe_number": 21, "onset_of_direct_absorption_at_1_per_μm_eV": 4.22, "onset_above_band_gap_eV": 0.03, "onset_of_direct_absorption_at_10_per_μm_eV": 4.51, "direct_absorption_at_589_nm_per_μm": 0, "efficiency_of_an_ideal_solar_cell_0.5_μm_thick_by_direct_absorption_percent": 0.0}, "structure": {"cell": {"a": 7.288, "c": 12.674}, "sites": [["Tl", "2b", 0, 0, 0], ["Pb", "2c", "1/3", "2/3", 0.25], ["Y", "2d", "2/3", "1/3", 0.25], ["Cl", "12i", 0.0252, 0.3822, 0.6303]], "relaxed_in": "r²SCAN+rVV10", "starting_structure": "a calculated one from the Alexandria database"}, "ground_state": {"method": "r²SCAN+rVV10", "program": "dft", "energy_above_hull_meV_per_atom": 56, "magnetic_order": "none"}, "notes_on_the_results": {"notes": ["Every transition is moved up by 0.51 eV, which without the coupling would make the least direct gap 4.98 eV, as in HSE06. The coupling narrows r²SCAN's least direct gap by 0.75 eV, to 3.72 eV, which the shift makes 4.22 eV. It narrows r²SCAN's band gap by 0.78 eV, and the same change turns the 4.98 eV in HSE06 into 4.20 eV.", "The polarisations' onsets lie close together: their spread, from where one reaches 1 per μm to where all do, is 0.01 eV.", "Up to 11 eV, the mean ε₂, smoothed by 0.1 eV, has peaks of 2.8 at 4.7 eV, 5.1 at 5.9 eV and 4.4 at 7.2 eV.", "Without the coupling, by the same functional and shift, absorption would reach 1 per μm at 5.02 eV, which is 0.04 eV above its band gap of 4.98 eV; the spread between polarisations would be 0.24 eV; the index at 589 nm would be 1.91; the Abbe number would be 24.7; a film's efficiency would be 0.0%."]}, "run_times": {"this_property": ["r²SCAN single point, 2 runs (18 atoms): 14 s (32 k-points) and 22 s (75 k-points) on 4 vCPUs (Intel Xeon).", "r²SCAN single point with band energies (18 atoms, 32 k-points, bands at 24 k-points): 5 s on 16 vCPUs (AMD EPYC).", "r²SCAN single point with band energies (18 atoms, 32 k-points, bands at 3 k-points): 19 s on 4 vCPUs (Intel Xeon).", "HSE06 single point with band energies (18 atoms, 12 k-points, bands at 3 k-points): 16 s on 16 vCPUs (AMD EPYC).", "r²SCAN+SOC single point with band energies (18 atoms, 32 k-points, with a search for the band edges over many further k-points): 30 s on 16 vCPUs (Intel Xeon).", "r²SCAN+SOC single point with independent-particle optics (18 atoms, 48 k-points, 1,296-point k-mesh for the optics, 382 bands): 6.4 min on 16 vCPUs (AMD EPYC).", "r²SCAN single point with independent-particle optics (18 atoms, 48 k-points, 1,296-point k-mesh for the optics, 191 bands): 2.5 min on 16 vCPUs (Intel Xeon).", "r²SCAN single point with independent-particle optics (18 atoms, 48 k-points, 191 bands, k·p interpolation between the k-points): 2.4 min on 4 vCPUs (Intel Xeon).", "Together these used 2.8 vCPU-hours."]}}